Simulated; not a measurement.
{"formula": "SrLa2P", "space_group": "R3m", "property": "orbital make-up of the electronic states", "method": {"name": "r²SCAN+rVV10, with Löwdin's projections of the states", "program": "our DFT code", "known_error": "In our tests on 61 crystals, our DFT code and VASP agreed within 0.05 eV on a centre and 1 point on a share nine times in ten, but another choice of orbitals often changes a share by 10 to 60% of itself, and typically moves a centre by 0.1 eV, or by 0.3 for an early metal's d and 0.7 for a metal's p."}, "notes": ["Our DFT code projects the states on free atoms' orbitals, made orthogonal by Löwdin's method, and our own script averages over energy, so counts and shares are approximate.", "A shell's centre is the mean energy of the middle 80% of its filled states, over all its element's atoms, and its marks are the means around their 10% and 90% points. Its count includes its share of the bonds, so a formally empty shell has one too.", "Energies are from the Fermi level, and states are counted down to −12 eV, or −17 for La 5d and P 3p. A shell may have gaps between its marks, so its centre is a mean and needn't be a level. Weight in a distant band can pull a mark far out, and the centre too.", "Densities of states are of both spins, and are converged to about 5%, except beside narrow peaks and in dips. Those at the Fermi level are averaged over about 0.1 eV, so beside a steep edge they take in its tail.", "The rest of the states lies in shells that aren't named, such as most elements' outer s, or in no orbital, as between the atoms. Most metals' empty p shells aren't projected on, so their neighbours' counts and shares take in part of that weight.", "The empty d shell of Sr is projected on for the shares, and not for the counts.", "The d shells of Sr and La are wide enough to take in part of the neighbours' states, so their weight in the filled states and at the Fermi level can be too high.", "The f shell of La is empty in the free atom, so its count is mixed in from other states, and its weight in the filled states and at the Fermi level depends much on the projection.", "The remaining notes are on the crystal's structure and ground state.", "r²SCAN+rVV10 can give a metal moments that are too large, or that the real one lacks, and can choose the wrong order."], "values": {"filled_shells": {"La 5d": {"electrons_per_atom": 2.2, "centre_eV": -1.76, "lower_mark_eV": null, "upper_mark_eV": -0.4}, "La 4f": {"electrons_per_atom": 0.1, "centre_eV": -1.95, "lower_mark_eV": -5.0, "upper_mark_eV": -0.4}, "P 3p": {"electrons_per_atom": 3.6, "centre_eV": -2.84, "lower_mark_eV": -3.5, "upper_mark_eV": -2.2}}, "states_at_the_fermi_level_per_eV_per_atom": 0.31, "mean_states_per_eV_per_atom_in_ranges_from_the_fermi_level": {"−1.5 to 0 eV": 0.68, "−0.3 to 0 eV": 0.25, "0 to 0.3 eV": 0.8, "0 to 1.5 eV": 1.31}, "shares_at_the_fermi_level_percent": {"La 5d": 56, "Sr 4d": 21, "La 4f": 5, "P 3p": 2, "the rest": 16}, "states_at_the_fermi_level_per_eV_per_atom_of_its_element": {"Sr 4d": 0.26, "La 5d": 0.34, "La 4f": 0.032, "P 3p": 0.029}}, "structure": {"cell": {"a": 4.165, "c": 31.12}, "sites": [["Sr", "3a", 0, 0, 0], ["La", "3a", 0, 0, 0.2191], ["La", "3a", 0, 0, 0.4463], ["P", "3a", 0, 0, 0.8325]], "relaxed_in": "r²SCAN+rVV10", "starting_structure": "a calculated one from the Alexandria database"}, "ground_state": {"method": "r²SCAN+rVV10", "program": "our DFT code", "energy_above_hull_meV_per_atom": 55, "magnetic_order": "ferromagnetic"}, "notes_on_the_results": {"notes": ["Part of La 5d lies far down, among the s bands, which pull its lower mark down to −5.5 eV, so that isn't given as a value.", "Within 1.5 eV of the Fermi level the density of states, per eV and atom and averaged over about 0.1 eV, is highest (2.14) at the upper end of that range. Within 1.5 eV of the Fermi level it is lowest (0.19) at −0.15 eV."]}, "run_times": {"this_property": ["Our DFT code, r²SCAN+rVV10 single point with density of states, 2 runs (4 atoms, 10×10×10 k-mesh, 18×18×18 k-mesh for the density of states, spin-polarised): 2.0 to 2.1 min each on 16 vCPUs (AMD EPYC).", "Of these, the runs added for the analysis of the shells (methods run: r²SCAN+rVV10) used 34 vCPU-minutes.", "Of these, the runs added for the analysis of the Fermi level (methods run: r²SCAN+rVV10) used 33 vCPU-minutes.", "A calculation may also rest on runs that weren't added for it."]}}